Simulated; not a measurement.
{"formula": "NiSe2", "space_group": "Pa-3", "property": "relaxed structure and ground state", "method": {"name": "PBE+U (U = 6.2 eV on Ni)", "program": "dft", "in_general": "The crystal is relaxed with density functional theory in a plane-wave PAW code, using PBE+U, with spin. That is PBE, a GGA functional, with Dudarev's U of 2.4 eV on V, 2.8 eV on Cr, 3.9 eV on Mn, 3.5 eV on Fe, 3.32 eV on Co, 6.2 eV on Ni, 4.38 eV on Mo and 6.2 eV on W. DFT starts from a learned potential's guess (PET-MAD or PET-OMat) where that lies near the starting structure, and from the starting structure too where the guess goes far. A few collinear magnetic orders are tried wherever a moment survives, and the relaxation keeps the starting symmetry unless such an order, or an order of the orbitals, lowers it. All this is at 0 K, for perfectly ordered crystals, without zero-point energy, spin–orbit coupling or long-range dispersion forces. Each U acts on the metal's d orbitals, made orthogonal to its neighbours' orbitals. The values are those that Wang et al. use (2021, Sci. Rep. 11, 15496), but we refitted V's, Cr's and Fe's to measured enthalpies, since theirs act on other orbitals and are too strong on these. With a U the d electrons can settle in several states. So where a magnetic ion's electrons have a choice of orbitals, or a magnet has little or no gap, the DFT code searches for the lowest state within the cell. Where its orbitals have less symmetry than the crystal, the atoms are free to follow.", "caveats": ["The U was chosen for oxides and halides. In our tests with r²SCAN and its own U on 17 magnetic insulators of Cr to Ni with S, Se or Te, the gaps missed the measured ones by 0.6 eV on average with that U, and by 0.7 without. Those of Cr and Mn stayed too narrow, and those of FePS₃, La₂Co₂O₃Se₂ and NiS₂ became about 1 eV too wide. It also gave gaps of about 1.5 eV to NiS, which is probably a metal (Panda et al., arXiv:1311.7443), and to FeS as it relaxed from NiS's structure, though its real form has 0.04 (quoted by Ricci and Bousquet, arXiv:1511.01327)."]}, "notes": ["The U was chosen for oxides and halides. In our tests with r²SCAN and its own U on 17 magnetic insulators of Cr to Ni with S, Se or Te, the gaps missed the measured ones by 0.6 eV on average with that U, and by 0.7 without. Those of Cr and Mn stayed too narrow, and those of FePS₃, La₂Co₂O₃Se₂ and NiS₂ became about 1 eV too wide. It also gave gaps of about 1.5 eV to NiS, which is probably a metal (Panda et al., arXiv:1311.7443), and to FeS as it relaxed from NiS's structure, though its real form has 0.04 (quoted by Ricci and Bousquet, arXiv:1511.01327)."], "structure": {"cell": {"a": 6.176}, "sites": [["Ni", "4a", 0, 0, 0], ["Se", "8c", 0.3881, 0.3881, 0.3881]], "relaxed_in": "PBE+U (U = 6.2 eV on Ni)", "starting_structure": "a measured one from the Crystallography Open Database", "before_relaxation": {"space_group": "Pa-3", "cell": {"a": 5.961}, "sites": [["Ni", "4a", 0, 0, 0], ["Se", "8c", 0.38, 0.38, 0.38]]}}, "values": {"volume_Å3_per_atom": 19.63, "density_g_per_cm3": 6.11, "band_gap_eV": 0.96, "least_direct_gap_eV": 1.16, "magnetic_order": "antiferromagnetic", "net_spin_moment_μB_per_formula_unit": 0.0, "largest_atomic_spin_moment_μB": 1.46}, "measured": ["Measured at an unlisted temperature: a = 5.961 Å (Adachi et al., Journal of the Physical Society of Japan 26, 631, 1969; COD 1537617). The relaxed volume is 11.2% larger. In the measured cell, the relaxed fractional coordinates put every atom within 0.09 Å of its measured place. One Se atom's nearest Se in the measured crystal lies at 2.48 Å, and in the relaxed one those two lie 2.39 Å apart. Either the calculation or the measurement may be at fault, since published coordinates are often much less sure than the cell."], "notes_on_the_results": {"notes": ["Relaxed NiSe₂: space group Pa-3, 12 atoms in the primitive cell, 19.63 Å³ per atom, 6.11 g/cm³", "Neighbours: Ni has 6 Se at 2.59 Å [NiSe₆ octahedron, angles 86 to 94°]. Se has 1 Se at 2.39 Å and 3 Ni at 2.59 Å.", "Formation energy: not given, since in PBE+U it is measured from an energy of Ni fitted to oxides and halides, which may not hold here. In our tests in r²SCAN+U such fitted energies put FeS₂, MoS₂, VN, WC and NiAl 0.3 to 0.6 eV per atom above their measured enthalpies.", "Energy above competing phases: not given, for the same reason.", "Magnetism: antiferromagnetic, with no net moment. Spins are opposed in 2/3 of the Ni–Ni pairs at 4.37 Å and in 1/3 at 6.18 Å. The moments within atomic spheres, whose radii are about 0.4 of each atom's shortest bond and so grow with it, are Ni ±1.46, Se ±0.03 μB.", "This is the lowest state found from eight collinear starts. On the structure relaxed from parallel spins, rougher runs with fewer k-points give the states these energies in meV per Ni, by the share of Ni–Ni pairs that are opposed: this order (2/3 at 4.38 Å and 1/3 at 6.20 Å), −71; 2/3 at 4.38 Å and none at 6.20 Å, −69; half at 4.38 Å and all at 6.20 Å, −67; half at 4.38 Å and 2/3 at 6.20 Å, −61; parallel, 0. With each relaxed and with the full k-points, this state lies 73 meV per Ni below parallel spins. In the rougher runs, another order has nearly this one's energy, and a gap in PBE+U that is about 0.6 eV narrower. The list leaves out further states, from −53 up.", "This order shifts atoms by up to 0.01 Å, which is averaged out in the structure above. Before that averaging, Ni has 6 Se at 2.57 to 2.60 Å.", "Occupations of the d shells' natural orbitals, out of 1 for each spin, with U = 6.2 eV on Ni: Ni, majority 0.99 × 5 and minority 0.99 × 3, 0.28 × 2.", "A run that starts from free atoms' orbitals, with high parallel spins, ends instead in a metal. That lies 11 meV per atom above the lowest state that a search of the orbitals finds, with both on a starting guess that a learned potential had relaxed and DFT hadn't.", "Band gap (PBE+U): 0.96 eV, indirect. The least direct gap is 1.16 eV. That is in the zone of the magnetic cell, which is twice as large as the crystal's primitive cell and folds its bands."], "on_the_method": {"caveats": ["Formation energy: not given, since in PBE+U it is measured from an energy of Ni fitted to oxides and halides, which may not hold here. In our tests in r²SCAN+U such fitted energies put FeS₂, MoS₂, VN, WC and NiAl 0.3 to 0.6 eV per atom above their measured enthalpies."]}}, "run_times": {"this_calculation": ["PBE+U single point, 21 runs: from 9 s (12 atoms, 48 k-points, light settings) to 3.0 min (12 atoms, 54 k-points, spin-polarised) on 4 vCPUs (AMD EPYC), summing to 18 min.", "PBE+U single point, 3 runs (spin-polarised): from 16 s (12 atoms, 192 k-points) to 75 s (24 atoms, 72 k-points) on 16 vCPUs, summing to 1.8 min.", "PBE+U search for the lowest filling of the orbitals, 2 runs (12 atoms, spin-polarised, light settings): 45 s (16 k-points) and 3.2 min (3×3×3 k-mesh) on 4 vCPUs (AMD EPYC).", "PBE+U relaxation, 7 runs (spin-polarised): from 51 s (12 atoms, 90 k-points, 5 steps) to 5.0 min (12 atoms, 250 k-points, 9 steps) on 16 vCPUs, summing to 16 min.", "PBE+U single point with band energies, 4 runs (24 atoms, 72 k-points, spin-polarised): from 58 s (bands at 25 k-points) to 2.3 min (bands at 71 k-points) on 16 vCPUs, summing to 6.2 min.", "Together these used 8.0 vCPU-hours."]}}